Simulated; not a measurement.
{"formula": "TmVO4", "space_group": "I4_1/amd", "property": "Seebeck coefficient against doping and temperature", "of": {"carriers": "holes"}, "method": {"name": "Boltzmann equation at a constant relaxation time, on r²SCAN's bands with spin–orbit coupling", "program": "VASP 6.6.1 and BoltzTraP2 26.3.1", "known_error": "In our only tests with gaps over 1 eV in r²SCAN, on three oxides and TiCoSb, whose gaps reach 2.2 eV, it fell short of all 14 measured coefficients, typically by a third."}, "notes": ["The bands are VASP's, with its own PAW files, since our DFT code can't give spin–orbit coupling with the PAW files that we made to hold 4f in the core. So their gap without the coupling can differ from the ground state's.", "BoltzTraP2 interpolated the bands from 107 k-points that symmetry leaves distinct, and misses further points near the edges by about 1 meV.", "Each mass is that of one parabolic band with as many holes and the same conductivity or Seebeck coefficient.", "The values without an axis are for grains of all orientations side by side.", "While one sign of carrier conducts, the coefficient depends on how the relaxation time changes with energy, and not on its length. The second set of values has scattering in proportion to the density of states, which in doped crystals missed measurements by more, nearly always falling short, and sometimes had the wrong sign.", "Doping only moves the Fermi level in the static crystal's bands, which is crude at 10²¹ per cm³. Phonon drag and polarons are left out, and whether the crystal can be so doped or so heated isn't calculated.", "The remaining notes are on the crystal's structure and ground state.", "Tm is calculated as trivalent, with its 4f electrons held in the core, so their moment and levels are left out. Its PAW file is pslibrary's, regenerated with an added f projector that was set by agreement with VASP.", "Tm's empty 4f level may really lie below the conduction band, and narrow the gap.", "The gap in r²SCAN is usually too narrow, unless a real 4f level lies inside it."], "caution": "Some of these results are doubtful; see the notes after them.", "structure": {"origin_choice": 2, "cell": {"a": 7.026, "c": 6.214}, "sites": [["Tm", "4a", 0, 0.75, 0.125], ["V", "4b", 0, 0.25, 0.375], ["O", "16h", 0, 0.0639, 0.199]], "relaxed_in": "r²SCAN", "starting_structure": "a calculated one from the Materials Project"}, "values": {"net_doping_per_cm3": [1e+18, 1e+19, 1e+20, 1e+21], "seebeck_coefficient_microvolt_per_K": {"300 K": [713, 514, 318, 139], "600 K": [814, 616, 418, 230], "900 K": [868, 670, 472, 278]}, "seebeck_coefficient_with_scattering_by_density_of_states_microvolt_per_K": {"300 K": [669, 471, 275, 96], "600 K": [752, 554, 356, 168], "900 K": [810, 611, 414, 222]}, "seebeck_coefficient_by_axis_microvolt_per_K": {"a": {"300 K": [703, 505, 309, 130], "600 K": [804, 606, 408, 221], "900 K": [861, 663, 465, 272]}, "c": {"300 K": [750, 551, 353, 164], "600 K": [841, 643, 445, 251], "900 K": [885, 686, 488, 291]}}, "conductivity_over_relaxation_time_1e18_per_ohm_m_s": {"300 K": [0.0069, 0.069, 0.69, 7.0], "600 K": [0.0068, 0.068, 0.68, 6.8], "900 K": [0.0066, 0.066, 0.66, 6.6]}, "conductivity_over_relaxation_time_by_axis_1e18_per_ohm_m_s": {"a": {"300 K": [0.0083, 0.083, 0.83, 7.9], "600 K": [0.0076, 0.075, 0.75, 7.3], "900 K": [0.007, 0.07, 0.7, 6.9]}, "c": {"300 K": [0.0042, 0.042, 0.43, 5.2], "600 K": [0.0054, 0.054, 0.55, 5.8], "900 K": [0.0058, 0.058, 0.58, 6.0]}}, "fermi_level_below_the_valence_band_top_eV": {"300 K": [-0.15, -0.09, -0.03, 0.05], "600 K": [-0.36, -0.24, -0.12, 0.02], "900 K": [-0.59, -0.41, -0.23, -0.04]}, "conductivity_mass_in_electron_masses": {"300 K": [4.1, 4.1, 4.1, 4.0], "600 K": [4.1, 4.1, 4.1, 4.1], "900 K": [4.3, 4.3, 4.3, 4.3]}, "seebeck_mass_in_electron_masses": {"300 K": [5.5, 5.5, 5.5, 5.5], "600 K": [6.0, 6.0, 6.0, 6.2], "900 K": [6.1, 6.1, 6.1, 6.1]}, "highest_power_factor_over_relaxation_time_1e10_W_per_m_K2_s": {"300 K": 13, "600 K": 36, "900 K": 51}, "doping_at_that_power_factor_per_cm3": {"300 K": 1e+21, "600 K": 1e+21, "900 K": 1e+21}, "seebeck_coefficient_at_that_power_factor_microvolt_per_K": {"300 K": 139, "600 K": 230, "900 K": 278}, "gap_of_these_bands_eV": 3.31}, "ground_state": {"method": "r²SCAN", "program": "our DFT code", "energy_above_hull_meV_per_atom": 0, "magnetic_order_without_4f_moments": "none"}, "notes_on_the_results": {"notes": ["The bands have a gap of 3.31 eV, against a gap of 3.31 eV without spin–orbit coupling. The 4f electrons of Tm are held in the core. That leaves out their moments, which would scatter the carriers, and their levels, which may lie in the gap and trap them.", "Within 0.3 eV of their top, the valence bands have maxima at Γ (one valley), at a point near k = (0, 0, 0.38) (2 valleys, 0.16 eV lower) and at a point near k = (0, 0, 0.4) (2 valleys, 0.20 eV lower). Here k is in the reciprocal axes of the conventional cell. Valleys with a barrier of under 15 meV between them count as one.", "The highest power factor is sought among the dopings of 10¹⁷ to 10²¹ per cm³ that give the coefficient the carriers' own sign, and leave the Fermi level within 0.5 eV of the gap. At 300, 600 and 900 K it is still rising at one of those limits."]}, "run_times": {"this_property": ["VASP, r²SCAN single point, 2 runs (12 atoms): 67 s (32 k-points, light settings) and 2.4 min (5×5×5 k-mesh) on 4 vCPUs (AMD EPYC).", "VASP, r²SCAN single point with band energies (12 atoms, 4×4×4 k-mesh, bands at 79 k-points): 8.0 min on 4 vCPUs (AMD EPYC).", "VASP, r²SCAN+SOC single point with band energies, 2 runs (12 atoms, 4×4×4 k-mesh): 8.7 min (bands at 36 k-points) and 15 min (bands at 99 k-points) on 16 vCPUs (AMD EPYC).", "BoltzTraP2, band interpolation and Boltzmann transport (12 atoms, 12 bands, 107 irreducible k-points): 6 s on 4 vCPUs (AMD EPYC).", "BoltzTraP2, band interpolation and search for valleys (12 atoms, 12 bands, 107 irreducible k-points): 2 s on 4 vCPUs (AMD EPYC).", "Together these used 7.1 vCPU-hours."]}}